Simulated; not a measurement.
{"formula": "Y3Cu2Si4", "space_group": "C2/m", "property": "plasma frequency and Fermi velocity", "method": {"name": "r²SCAN", "program": "The DFT code and BoltzTraP2 26.3.1", "known_error": "In our tests on 28 metals, its plasma frequencies missed the measured ones by 13% in the median and were mostly too high, most of all in the magnets Fe and FeSn, at 1.7 and 2.6 times the measured."}, "notes": ["BoltzTraP2 interpolated the bands from 2664 irreducible k-points. The sums over the Fermi surface are at 300 K, without spin–orbit coupling. The plasma frequency is Drude's, unscreened. All electrons are taken to have one mean free path λ, which isn't calculated. Correlations that make electrons heavier are left out."], "structure": {"cell": {"a": 10.625, "b": 4.025, "c": 7.998, "beta": 100.43}, "sites": [["Y", "2a", 0, 0, 0], ["Y", "4i", 0.3375, 0, 0.3326], ["Cu", "4i", 0.389, 0, 0.7188], ["Si", "4i", 0.059, 0, 0.3871], ["Si", "4i", 0.2828, 0, 0.9403]], "relaxed_in": "r²SCAN", "starting_structure": "a calculated one from the Alexandria database"}, "values": {"plasma_frequency_eV": 3.37, "rms_fermi_velocity_1e5_m_per_s": 4.43, "resistivity_times_mean_free_path_1e-16_ohm_m2": 21.3, "lowest_plasma_frequency_eV": 2.64, "highest_plasma_frequency_eV": 3.88, "resistivity_times_mean_free_path_along_best_axis_1e-16_ohm_m2": 17.6, "resistivity_times_mean_free_path_along_worst_axis_1e-16_ohm_m2": 27.8}, "ground_state": {"method": "r²SCAN", "program": "dft", "energy_above_hull_meV_per_atom": 0, "magnetic_order": "none"}, "notes_on_the_results": {"notes": ["The plasma frequency is 3.88 eV along b, 3.47 at 10° from [10−1] and 2.64 at 6° from [101], with a root mean square of 3.37. On their own k-mesh, these sums have 0.42 states per eV and atom at the Fermi level.", "The resistivity times λ is 17.6 × 10⁻¹⁶ Ω m² along b, 20.7 at 14° from [10−1] and 27.8 at 3° from [101], with a harmonic mean of 21.3."]}, "run_times": {"this_property": ["r²SCAN single point with band energies, 8 runs (9 atoms, 300 k-points): from 10 s (bands at 134 k-points) to 26 s (bands at 1,332 k-points) on 16 vCPUs (AMD EPYC), summing to 2.4 min.", "BoltzTraP2, band interpolation and Boltzmann transport, 4 runs (9 atoms, 4 bands): from 3 s (134 irreducible k-points) to 37 s (2,664 irreducible k-points) on 4 vCPUs (AMD EPYC), summing to 50 s.", "Together these used 41 vCPU-minutes."]}}